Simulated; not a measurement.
{"material": "amorphous Ga₀.₈Ba₀.₂O₁.₄ on 4H-SiC", "family": "amorphous insulators on GaN and silicon carbide", "design": {"channel": "4H-SiC", "host": "Ga", "guest": "Ba", "share": 0.2, "nitrogen": 0}, "what": "one periodic stack of amorphous Ga₀.₈Ba₀.₂O₁.₄ and 4H-SiC(0001), with two interfaces", "formula": "Ba9Ga36C120H24O75Si120", "method": "Quenched from the melt with the learned potential PET-MAD, and partly relaxed in r²SCAN with the channel's inner planes held. The barriers use this stack's line-up, HSE06 edges for the channel, and dielectric-dependent PBE0 edges for the vibrating glass. The channel is two mirrored halves, whose backs are capped with hydrogen and face each other across a gap.", "check_against_measurements": {"summary": "Barriers for holes were compared with 18 photoemission values from three groups, mostly of simple oxides on GaN. A change of insulator within one group's values was 0.63 eV off, against 1.03 eV for predicting no change, but among the metal oxides alone it was hardly better than predicting no change. Barriers for electrons failed the same check (1.6 eV off, no better than no change), and oxynitrides, the interface's own dipole and the other properties are unchecked.", "properties": {"barrier for holes": {"bar": "missed, with an error in a change of 0.63 eV, where 0.5 was allowed and predicting no change gives 1.03", "least_change_taken_as_resolved": "0.65 eV"}}, "failed": {"barrier for electrons": "an error in a change of 1.63 eV, against a bar of 0.50 and 1.60 for predicting no change"}}, "known_limit": "Against 12 measured cases on GaN and SiC, ten of this method's conduction edges were within about 0.8 eV, as often high as low. MgO's was about 3 eV too low, and that of an oxide of Al and Ti 1.5 eV too high. So a change in the barrier for electrons between insulators was no better than predicting none.", "caveats": ["By our own rule, a cell is partly crystallised if its cations' strongest Bragg peak is over half a perfect crystal's. Glassy ones have 0.15 to 0.4 of it, and some lie between.", "The hybrid's gaps of these glasses can miss those of real films by about 2 eV either way. Silica's is 9.9 eV against a measured 8.9 (Afanas'ev and Stesmans, 2000), and MgO's barriers on GaN are 2.3 eV for holes and 0.1 for electrons, against a measured 1.2 and 2.8 (Supardan and colleagues, 2019)."], "quench_ps": 14.1, "partly_crystallised": false, "strongest_bragg_peak_of_the_cations": 0.253, "barriers_ev": {"electrons": -0.275, "holes": 2.422}, "r2scan_gap_at_one_k_point_ev": 2.085, "largest_force_left_ev_angstrom": 0.059, "structure_from_learned_potential": {"lattice_angstrom": [[9.228, 5.328, 0.0], [-9.228, 5.328, 0.0], [0.0, 0.0, 46.447]], "sites_fractional": [["Si", 0.999, 0.5061, 0.5903], ["Si", 0.1688, 0.8376, 0.5889], ["Si", 0.0015, 0.0023, 0.5902], ["Si", 0.1705, 0.3413, 0.5909], ["Si", 0.331, 0.6694, 0.5893], ["Si", 0.3349, 0.1722, 0.5899], ["Si", 0.4998, 0.5059, 0.5893], ["Si", 0.6683, 0.8371, 0.5894], ["Si", 0.4988, 0.004, 0.5893], ["Si", 0.6667, 0.3398, 0.5902], ["Si", 0.8362, 0.6728, 0.5895], ["Si", 0.8343, 0.1701, 0.5903], ["C", 0.166, 0.6698, 0.5759], ["C", 0.334, 0.0046, 0.5761], ["C", 0.1671, 0.1715, 0.5771], ["C", 0.3344, 0.5051, 0.5758], ["C", 0.5003, 0.8367, 0.5767], ["C", 0.5003, 0.3386, 0.5764], ["C", 0.6685, 0.671, 0.5765], ["C", 0.8347, 0.0035, 0.5765], ["C", 0.6673, 0.1712, 0.5769], ["C", 0.8334, 0.5044, 0.5764], ["C", 0.002, 0.8369, 0.576], ["C", 0.0006, 0.338, 0.5777], ["Si", 0.1662, 0.6668, 0.5356], ["Si", 0.3334, 0.0008, 0.5356], ["Si", 0.1666, 0.1676, 0.5362], ["Si", 0.3333, 0.5005, 0.5356], ["Si", 0.5001, 0.8338, 0.5358], ["Si", 0.4999, 0.3341, 0.5358], ["Si", 0.667, 0.6673, 0.5357], ["Si", 0.8336, 0.0006, 0.5359], ["Si", 0.6668, 0.1675, 0.536], ["Si", 0.8334, 0.5007, 0.5358], ["Si", 0.0002, 0.8338, 0.5356], ["Si", 0.0, 0.3341, 0.5364], ["C", 0.1667, 0.5, 0.5224], ["C", 0.3333, 0.8333, 0.5224], ["C", 0.1667, 1.0, 0.5224], ["C", 0.3333, 0.3333, 0.5224], ["C", 0.5, 0.6667, 0.5224], ["C", 0.5, 0.1667, 0.5224], ["C", 0.6667, 0.5, 0.5224], ["C", 0.8333, 0.8333, 0.5224], ["C", 0.6667, 1.0, 0.5224], ["C", 0.8333, 0.3333, 0.5224], ["C", 0.0, 0.6667, 0.5224], ["C", 0.0, 0.1667, 0.5224], ["Si", 0.1667, 0.5, 0.4816], ["Si", 0.3333, 0.8333, 0.4816], ["Si", 0.1667, 1.0, 0.4816], ["Si", 0.3333, 0.3333, 0.4816], ["Si", 0.5, 0.6667, 0.4816], ["Si", 0.5, 0.1667, 0.4816], ["Si", 0.6667, 0.5, 0.4816], ["Si", 0.8333, 0.8333, 0.4816], ["Si", 0.6667, 1.0, 0.4816], ["Si", 0.8333, 0.3333, 0.4816], ["Si", 0.0, 0.6667, 0.4816], ["Si", 0.0, 0.1667, 0.4816], ["C", 0.1667, 0.6667, 0.468], ["C", 0.3333, 0.0, 0.468], ["C", 0.1667, 0.1667, 0.468], ["C", 0.3333, 0.5, 0.468], ["C", 0.5, 0.8333, 0.468], ["C", 0.5, 0.3333, 0.468], ["C", 0.6667, 0.6667, 0.468], ["C", 0.8333, 0.0, 0.468], ["C", 0.6667, 0.1667, 0.468], ["C", 0.8333, 0.5, 0.468], ["C", 0.0, 0.8333, 0.468], ["C", 0.0, 0.3333, 0.468], ["Si", 0.1667, 0.6667, 0.4274], ["Si", 0.3333, 0.0, 0.4274], ["Si", 0.1667, 0.1667, 0.4274], ["Si", 0.3333, 0.5, 0.4274], ["Si", 0.5, 0.8333, 0.4274], ["Si", 0.5, 0.3333, 0.4274], ["Si", 0.6667, 0.6667, 0.4274], ["Si", 0.8333, 0.0, 0.4274], ["Si", 0.6667, 0.1667, 0.4274], ["Si", 0.8333, 0.5, 0.4274], ["Si", 0.0, 0.8333, 0.4274], ["Si", 0.0, 0.3333, 0.4274], ["C", 1.0, 0.5, 0.4139], ["C", 0.1667, 0.8333, 0.4139], ["C", 0.0, 0.0, 0.4139], ["C", 0.1667, 0.3333, 0.4139], ["C", 0.3333, 0.6667, 0.4139], ["C", 0.3333, 0.1667, 0.4139], ["C", 0.5, 0.5, 0.4139], ["C", 0.6667, 0.8333, 0.4139], ["C", 0.5, 1.0, 0.4139], ["C", 0.6667, 0.3333, 0.4139], ["C", 0.8333, 0.6667, 0.4139], ["C", 0.8333, 0.1667, 0.4139], ["Si", 1.0, 0.5, 0.3732], ["Si", 0.1667, 0.8333, 0.3732], ["Si", 0.0, 0.0, 0.3732], ["Si", 0.1667, 0.3333, 0.3732], ["Si", 0.3333, 0.6667, 0.3732], ["Si", 0.3333, 0.1667, 0.3732], ["Si", 0.5, 0.5, 0.3732], ["Si", 0.6667, 0.8333, 0.3732], ["Si", 0.5, 1.0, 0.3732], ["Si", 0.6667, 0.3333, 0.3732], ["Si", 0.8333, 0.6667, 0.3732], ["Si", 0.8333, 0.1667, 0.3732], ["C", 0.1667, 0.6667, 0.3596], ["C", 0.3333, 0.0, 0.3596], ["C", 0.1667, 0.1667, 0.3596], ["C", 0.3333, 0.5, 0.3596], ["C", 0.5, 0.8333, 0.3596], ["C", 0.5, 0.3333, 0.3596], ["C", 0.6667, 0.6667, 0.3596], ["C", 0.8333, 0.0, 0.3596], ["C", 0.6667, 0.1667, 0.3596], ["C", 0.8333, 0.5, 0.3596], ["C", 0.0, 0.8333, 0.3596], ["C", 0.0, 0.3333, 0.3596], ["H", 0.1667, 0.6667, 0.3366], ["H", 0.3333, 0.0, 0.3366], ["H", 0.1667, 0.1667, 0.3366], ["H", 0.3333, 0.5, 0.3366], ["H", 0.5, 0.8333, 0.3366], ["H", 0.5, 0.3333, 0.3366], ["H", 0.6667, 0.6667, 0.3366], ["H", 0.8333, 0.0, 0.3366], ["H", 0.6667, 0.1667, 0.3366], ["H", 0.8333, 0.5, 0.3366], ["H", 0.0, 0.8333, 0.3366], ["H", 0.0, 0.3333, 0.3366], ["Si", 0.0006, 0.5012, 0.9985], ["Si", 0.1672, 0.8365, 0.9993], ["Si", 0.0013, 0.0046, 0.0002], ["Si", 0.1714, 0.3358, 0.9993], ["Si", 0.3288, 0.6644, 0.9977], ["Si", 0.3337, 0.1677, 0.0002], ["Si", 0.5034, 0.5033, 0.0], ["Si", 0.6678, 0.8348, 0.999], ["Si", 0.4991, 0.9995, 0.0007], ["Si", 0.6659, 0.3338, 0.0008], ["Si", 0.8347, 0.667, 0.0024], ["Si", 0.8292, 0.1664, 0.9995], ["C", 0.165, 0.6675, 0.0127], ["C", 0.3336, 0.001, 0.0136], ["C", 0.1676, 0.1684, 0.0137], ["C", 0.3352, 0.5023, 0.0132], ["C", 0.4989, 0.8316, 0.0121], ["C", 0.5008, 0.3348, 0.0137], ["C", 0.6683, 0.6692, 0.0137], ["C", 0.8326, 0.0016, 0.0134], ["C", 0.6645, 0.1672, 0.0139], ["C", 0.8337, 0.4993, 0.0136], ["C", 0.0007, 0.836, 0.0136], ["C", 0.0013, 0.3342, 0.0119], ["Si", 0.1664, 0.6666, 0.0536], ["Si", 0.3333, 0.0001, 0.0542], ["Si", 0.1667, 0.1671, 0.0542], ["Si", 0.3335, 0.5006, 0.0538], ["Si", 0.4996, 0.8325, 0.0536], ["Si", 0.5, 0.3334, 0.0543], ["Si", 0.6666, 0.6673, 0.0543], ["Si", 0.8331, 0.0003, 0.054], ["Si", 0.6661, 0.1666, 0.0544], ["Si", 0.8336, 0.4997, 0.0544], ["Si", 0.0004, 0.8341, 0.0543], ["Si", 0.0006, 0.3336, 0.0534], ["C", 0.1667, 0.5, 0.0676], ["C", 0.3333, 0.8333, 0.0676], ["C", 0.1667, 1.0, 0.0676], ["C", 0.3333, 0.3333, 0.0676], ["C", 0.5, 0.6667, 0.0676], ["C", 0.5, 0.1667, 0.0676], ["C", 0.6667, 0.5, 0.0676], ["C", 0.8333, 0.8333, 0.0676], ["C", 0.6667, 1.0, 0.0676], ["C", 0.8333, 0.3333, 0.0676], ["C", 0.0, 0.6667, 0.0676], ["C", 0.0, 0.1667, 0.0676], ["Si", 0.1667, 0.5, 0.1084], ["Si", 0.3333, 0.8333, 0.1084], ["Si", 0.1667, 1.0, 0.1084], ["Si", 0.3333, 0.3333, 0.1084], ["Si", 0.5, 0.6667, 0.1084], ["Si", 0.5, 0.1667, 0.1084], ["Si", 0.6667, 0.5, 0.1084], ["Si", 0.8333, 0.8333, 0.1084], ["Si", 0.6667, 1.0, 0.1084], ["Si", 0.8333, 0.3333, 0.1084], ["Si", 0.0, 0.6667, 0.1084], ["Si", 0.0, 0.1667, 0.1084], ["C", 0.1667, 0.6667, 0.122], ["C", 0.3333, 0.0, 0.122], ["C", 0.1667, 0.1667, 0.122], ["C", 0.3333, 0.5, 0.122], ["C", 0.5, 0.8333, 0.122], ["C", 0.5, 0.3333, 0.122], ["C", 0.6667, 0.6667, 0.122], ["C", 0.8333, 0.0, 0.122], ["C", 0.6667, 0.1667, 0.122], ["C", 0.8333, 0.5, 0.122], ["C", 0.0, 0.8333, 0.122], ["C", 0.0, 0.3333, 0.122], ["Si", 0.1667, 0.6667, 0.1626], ["Si", 0.3333, 0.0, 0.1626], ["Si", 0.1667, 0.1667, 0.1626], ["Si", 0.3333, 0.5, 0.1626], ["Si", 0.5, 0.8333, 0.1626], ["Si", 0.5, 0.3333, 0.1626], ["Si", 0.6667, 0.6667, 0.1626], ["Si", 0.8333, 0.0, 0.1626], ["Si", 0.6667, 0.1667, 0.1626], ["Si", 0.8333, 0.5, 0.1626], ["Si", 0.0, 0.8333, 0.1626], ["Si", 0.0, 0.3333, 0.1626], ["C", 1.0, 0.5, 0.1761], ["C", 0.1667, 0.8333, 0.1761], ["C", 0.0, 0.0, 0.1761], ["C", 0.1667, 0.3333, 0.1761], ["C", 0.3333, 0.6667, 0.1761], ["C", 0.3333, 0.1667, 0.1761], ["C", 0.5, 0.5, 0.1761], ["C", 0.6667, 0.8333, 0.1761], ["C", 0.5, 1.0, 0.1761], ["C", 0.6667, 0.3333, 0.1761], ["C", 0.8333, 0.6667, 0.1761], ["C", 0.8333, 0.1667, 0.1761], ["Si", 1.0, 0.5, 0.2168], ["Si", 0.1667, 0.8333, 0.2168], ["Si", 0.0, 0.0, 0.2168], ["Si", 0.1667, 0.3333, 0.2168], ["Si", 0.3333, 0.6667, 0.2168], ["Si", 0.3333, 0.1667, 0.2168], ["Si", 0.5, 0.5, 0.2168], ["Si", 0.6667, 0.8333, 0.2168], ["Si", 0.5, 1.0, 0.2168], ["Si", 0.6667, 0.3333, 0.2168], ["Si", 0.8333, 0.6667, 0.2168], ["Si", 0.8333, 0.1667, 0.2168], ["C", 0.1667, 0.6667, 0.2304], ["C", 0.3333, 0.0, 0.2304], ["C", 0.1667, 0.1667, 0.2304], ["C", 0.3333, 0.5, 0.2304], ["C", 0.5, 0.8333, 0.2304], ["C", 0.5, 0.3333, 0.2304], ["C", 0.6667, 0.6667, 0.2304], ["C", 0.8333, 0.0, 0.2304], ["C", 0.6667, 0.1667, 0.2304], ["C", 0.8333, 0.5, 0.2304], ["C", 0.0, 0.8333, 0.2304], ["C", 0.0, 0.3333, 0.2304], ["H", 0.1667, 0.6667, 0.2535], ["H", 0.3333, 0.0, 0.2535], ["H", 0.1667, 0.1667, 0.2535], ["H", 0.3333, 0.5, 0.2535], ["H", 0.5, 0.8333, 0.2535], ["H", 0.5, 0.3333, 0.2535], ["H", 0.6667, 0.6667, 0.2535], ["H", 0.8333, 0.0, 0.2535], ["H", 0.6667, 0.1667, 0.2535], ["H", 0.8333, 0.5, 0.2535], ["H", 0.0, 0.8333, 0.2535], ["H", 0.0, 0.3333, 0.2535], ["O", 0.4557, 0.1179, 0.9208], ["O", 0.6656, 0.5213, 0.6663], ["O", 0.1109, 0.6488, 0.72], ["Ga", 0.1283, 0.0552, 0.7404], ["Ba", 0.7328, 0.3047, 0.8684], ["Ga", 0.2604, 0.6298, 0.9252], ["O", 0.6372, 0.7189, 0.7314], ["O", 0.4338, 0.6876, 0.7858], ["Ga", 0.8792, 0.108, 0.8395], ["O", 0.9945, 0.5252, 0.6257], ["O", 0.7977, 0.5098, 0.9092], ["O", 0.0167, 0.6934, 0.6699], ["Ba", 0.2301, 0.7856, 0.7732], ["Ba", 0.9947, 0.2228, 0.9239], ["O", 0.4495, 0.1832, 0.8623], ["O", 0.3158, 0.6589, 0.9633], ["O", 0.4975, 0.0018, 0.6251], ["Ga", 0.3682, 0.1538, 0.8259], ["Ga", 0.994, 0.9417, 0.8828], ["O", 0.3362, 0.1749, 0.9651], ["O", 0.4488, 0.3257, 0.8072], ["O", 0.3072, 0.816, 0.914], ["O", 0.7715, 0.503, 0.8291], ["O", 0.8928, 0.0311, 0.8736], ["Ga", 0.6642, 0.6878, 0.6532], ["O", 0.4981, 0.6795, 0.6698], ["O", 0.9885, 0.501, 0.963], ["Ba", 0.2393, 0.8582, 0.8635], ["Ba", 0.2381, 0.3959, 0.7925], ["Ga", 0.4991, 0.3448, 0.6535], ["O", 0.4976, 0.5167, 0.6248], ["O", 0.0018, 0.9915, 0.625], ["O", 0.8178, 0.3988, 0.7395], ["Ga", 0.8375, 0.509, 0.9466], ["O", 0.1887, 0.3374, 0.9639], ["O", 0.806, 0.1626, 0.965], ["Ga", 0.4783, 0.8262, 0.6858], ["Ga", 0.8208, 0.4962, 0.6503], ["Ga", 0.9644, 0.6057, 0.8198], ["O", 0.8384, 0.6534, 0.7214], ["O", 0.6778, 0.3393, 0.9641], ["O", 0.9952, 0.0023, 0.9648], ["Ga", 0.0579, 0.9705, 0.8072], ["Ga", 0.3351, 0.516, 0.6493], ["Ba", 0.6049, 0.1845, 0.7163], ["O", 0.646, 0.9967, 0.68], ["O", 0.6918, 0.2616, 0.7895], ["O", 0.3491, 0.1756, 0.6249], ["O", 0.8372, 0.6652, 0.966], ["Ga", 0.9958, 0.8449, 0.6493], ["O", 0.3535, 0.3759, 0.6718], ["O", 0.3005, 0.4847, 0.7327], ["O", 0.0187, 0.5273, 0.7893], ["Ga", 0.3554, 0.1706, 0.896], ["Ga", 0.859, 0.0467, 0.7697], ["O", 0.3176, 0.8463, 0.6728], ["O", 0.4119, 0.7843, 0.7236], ["Ga", 0.7856, 0.6504, 0.8892], ["O", 0.8892, 0.9908, 0.8076], ["O", 0.6098, 0.5945, 0.8725], ["O", 0.8419, 0.8204, 0.9124], ["O", 0.6677, 0.8407, 0.6253], ["Ga", 0.1626, 0.667, 0.6484], ["Ga", 0.641, 0.4029, 0.7999], ["O", 0.1847, 0.3585, 0.6256], ["Ga", 0.356, 0.3439, 0.9489], ["Ga", 0.2431, 0.5889, 0.7127], ["Ga", 0.3492, 0.3648, 0.7123], ["Ga", 0.663, 0.0084, 0.6414], ["O", 0.1683, 0.0198, 0.9005], ["O", 0.302, 0.4775, 0.8526], ["O", 0.201, 0.5429, 0.6737], ["O", 0.9169, 0.9695, 0.7386], ["O", 0.155, 0.1011, 0.7782], ["Ga", 0.6571, 0.5498, 0.7404], ["Ga", 0.1627, 0.8343, 0.698], ["O", 0.4192, 0.6314, 0.9093], ["Ga", 0.643, 0.1678, 0.9438], ["O", 0.1776, 0.1969, 0.7149], ["O", 0.4752, 0.1802, 0.672], ["O", 0.1758, 0.8403, 0.6245], ["Ga", 0.3247, 0.9519, 0.941], ["O", 0.313, 0.66, 0.6246], ["O", 0.1581, 0.9753, 0.6717], ["O", 0.6689, 0.3572, 0.6252], ["O", 0.0946, 0.6074, 0.8464], ["O", 0.6547, 0.9775, 0.7684], ["O", 0.6819, 0.8324, 0.9636], ["O", 0.028, 0.7882, 0.8035], ["O", 0.8412, 0.6831, 0.6254], ["Ga", 0.4175, 0.5034, 0.8842], ["O", 0.5096, 0.4992, 0.965], ["O", 0.1155, 0.483, 0.9024], ["O", 0.9569, 0.241, 0.7701], ["O", 0.7325, 0.1637, 0.9113], ["O", 0.9793, 0.3033, 0.8441], ["Ba", 0.0426, 0.1808, 0.6677], ["O", 0.4116, 0.0171, 0.8079], ["Ga", 0.8473, 0.8331, 0.951], ["Ga", 0.1278, 0.4678, 0.8623], ["Ba", 0.6547, 0.7082, 0.8213], ["Ga", 0.6009, 0.0653, 0.8014], ["O", 0.5156, 0.3791, 0.7264], ["Ga", 0.3366, 0.0255, 0.6511], ["Ga", 0.9122, 0.5309, 0.7108], ["O", 0.1763, 0.0593, 0.8377], ["O", 0.1708, 0.8509, 0.9645], ["O", 0.499, 0.0044, 0.9647], ["O", 0.9341, 0.7685, 0.864], ["O", 0.835, 0.8372, 0.6739], ["O", 0.8268, 0.1581, 0.6257], ["Ba", 0.6186, 0.884, 0.9073], ["Ga", 0.5295, 0.7744, 0.7538], ["O", 0.678, 0.5618, 0.7786], ["Ga", 0.8825, 0.362, 0.7726], ["Ga", 0.8181, 0.8134, 0.7136], ["O", 0.1957, 0.9324, 0.7315], ["O", 0.8419, 0.401, 0.6811], ["O", 0.3552, 0.3364, 0.9087], ["O", 0.6846, 0.0477, 0.8342]]}, "structure_after_r2scan": {"lattice_angstrom": [[9.228, 5.328, 0.0], [-9.228, 5.328, 0.0], [0.0, 0.0, 46.447]], "sites_fractional": [["Si", 0.9978, 0.5021, 0.5903], ["Si", 0.1681, 0.8343, 0.589], ["Si", 0.0008, 0.999, 0.5906], ["Si", 0.1697, 0.3373, 0.591], ["Si", 0.3303, 0.6658, 0.5894], ["Si", 0.3343, 0.1688, 0.5901], ["Si", 0.4992, 0.5025, 0.5893], ["Si", 0.6672, 0.8338, 0.5896], ["Si", 0.4979, 0.0006, 0.5895], ["Si", 0.6658, 0.3359, 0.5903], ["Si", 0.8345, 0.6694, 0.5896], ["Si", 0.8333, 0.1665, 0.5906], ["C", 0.1652, 0.6667, 0.5761], ["C", 0.3332, 0.0016, 0.5763], ["C", 0.1665, 0.1681, 0.5773], ["C", 0.3337, 0.502, 0.5759], ["C", 0.4994, 0.8336, 0.5768], ["C", 0.4997, 0.3355, 0.5765], ["C", 0.6675, 0.668, 0.5765], ["C", 0.8343, 0.0006, 0.5767], ["C", 0.6665, 0.1681, 0.5771], ["C", 0.8324, 0.5014, 0.5766], ["C", 0.0011, 0.8337, 0.5762], ["C", 0.9998, 0.3348, 0.5779], ["Si", 0.1661, 0.6663, 0.5357], ["Si", 0.3333, 0.0004, 0.5357], ["Si", 0.1665, 0.167, 0.5363], ["Si", 0.3332, 0.5001, 0.5357], ["Si", 0.4999, 0.8333, 0.5359], ["Si", 0.4998, 0.3336, 0.5359], ["Si", 0.6669, 0.667, 0.5357], ["Si", 0.8337, 0.0002, 0.536], ["Si", 0.6667, 0.167, 0.5361], ["Si", 0.8332, 0.5002, 0.5359], ["Si", 0.0001, 0.8333, 0.5357], ["Si", 0.9998, 0.3334, 0.5364], ["C", 0.1667, 0.5, 0.5224], ["C", 0.3333, 0.8333, 0.5224], ["C", 0.1667, 1.0, 0.5224], ["C", 0.3333, 0.3333, 0.5224], ["C", 0.5, 0.6667, 0.5224], ["C", 0.5, 0.1667, 0.5224], ["C", 0.6667, 0.5, 0.5224], ["C", 0.8333, 0.8333, 0.5224], ["C", 0.6667, 1.0, 0.5224], ["C", 0.8333, 0.3333, 0.5224], ["C", 0.0, 0.6667, 0.5224], ["C", 0.0, 0.1667, 0.5224], ["Si", 0.1667, 0.5, 0.4816], ["Si", 0.3333, 0.8333, 0.4816], ["Si", 0.1667, 1.0, 0.4816], ["Si", 0.3333, 0.3333, 0.4816], ["Si", 0.5, 0.6667, 0.4816], ["Si", 0.5, 0.1667, 0.4816], ["Si", 0.6667, 0.5, 0.4816], ["Si", 0.8333, 0.8333, 0.4816], ["Si", 0.6667, 1.0, 0.4816], ["Si", 0.8333, 0.3333, 0.4816], ["Si", 0.0, 0.6667, 0.4816], ["Si", 0.0, 0.1667, 0.4816], ["C", 0.1667, 0.6667, 0.468], ["C", 0.3333, 0.0, 0.468], ["C", 0.1667, 0.1667, 0.468], ["C", 0.3333, 0.5, 0.468], ["C", 0.5, 0.8333, 0.468], ["C", 0.5, 0.3333, 0.468], ["C", 0.6667, 0.6667, 0.468], ["C", 0.8333, 0.0, 0.468], ["C", 0.6667, 0.1667, 0.468], ["C", 0.8333, 0.5, 0.468], ["C", 0.0, 0.8333, 0.468], ["C", 0.0, 0.3333, 0.468], ["Si", 0.1667, 0.6667, 0.4274], ["Si", 0.3333, 0.0, 0.4274], ["Si", 0.1667, 0.1667, 0.4274], ["Si", 0.3333, 0.5, 0.4274], ["Si", 0.5, 0.8333, 0.4274], ["Si", 0.5, 0.3333, 0.4274], ["Si", 0.6667, 0.6667, 0.4274], ["Si", 0.8333, 0.0, 0.4274], ["Si", 0.6667, 0.1667, 0.4274], ["Si", 0.8333, 0.5, 0.4274], ["Si", 0.0, 0.8333, 0.4274], ["Si", 0.0, 0.3333, 0.4274], ["C", 1.0, 0.5, 0.4139], ["C", 0.1667, 0.8333, 0.4139], ["C", 0.0, 0.0, 0.4139], ["C", 0.1667, 0.3333, 0.4139], ["C", 0.3333, 0.6667, 0.4139], ["C", 0.3333, 0.1667, 0.4139], ["C", 0.5, 0.5, 0.4139], ["C", 0.6667, 0.8333, 0.4139], ["C", 0.5, 1.0, 0.4139], ["C", 0.6667, 0.3333, 0.4139], ["C", 0.8333, 0.6667, 0.4139], ["C", 0.8333, 0.1667, 0.4139], ["Si", 1.0, 0.5, 0.3732], ["Si", 0.1667, 0.8333, 0.3732], ["Si", 0.0, 0.0, 0.3732], ["Si", 0.1667, 0.3333, 0.3732], ["Si", 0.3333, 0.6667, 0.3732], ["Si", 0.3333, 0.1667, 0.3732], ["Si", 0.5, 0.5, 0.3732], ["Si", 0.6667, 0.8333, 0.3732], ["Si", 0.5, 1.0, 0.3732], ["Si", 0.6667, 0.3333, 0.3732], ["Si", 0.8333, 0.6667, 0.3732], ["Si", 0.8333, 0.1667, 0.3732], ["C", 0.1667, 0.6667, 0.3596], ["C", 0.3333, 0.0, 0.3596], ["C", 0.1667, 0.1667, 0.3596], ["C", 0.3333, 0.5, 0.3596], ["C", 0.5, 0.8333, 0.3596], ["C", 0.5, 0.3333, 0.3596], ["C", 0.6667, 0.6667, 0.3596], ["C", 0.8333, 0.0, 0.3596], ["C", 0.6667, 0.1667, 0.3596], ["C", 0.8333, 0.5, 0.3596], ["C", 0.0, 0.8333, 0.3596], ["C", 0.0, 0.3333, 0.3596], ["H", 0.1667, 0.6667, 0.3366], ["H", 0.3333, 0.0, 0.3366], ["H", 0.1667, 0.1667, 0.3366], ["H", 0.3333, 0.5, 0.3366], ["H", 0.5, 0.8333, 0.3366], ["H", 0.5, 0.3333, 0.3366], ["H", 0.6667, 0.6667, 0.3366], ["H", 0.8333, 0.0, 0.3366], ["H", 0.6667, 0.1667, 0.3366], ["H", 0.8333, 0.5, 0.3366], ["H", 0.0, 0.8333, 0.3366], ["H", 0.0, 0.3333, 0.3366], ["Si", 0.0006, 0.4993, 0.9988], ["Si", 0.167, 0.8341, 0.9995], ["Si", 0.0006, 0.0014, 0.0003], ["Si", 0.1707, 0.3335, 0.9992], ["Si", 0.3287, 0.6619, 0.9983], ["Si", 0.3334, 0.1656, 0.0002], ["Si", 0.5024, 0.5005, 0.0], ["Si", 0.6683, 0.8323, 0.9994], ["Si", 0.4988, 0.9961, 0.0011], ["Si", 0.6648, 0.3303, 0.0009], ["Si", 0.8337, 0.6633, 0.0026], ["Si", 0.8295, 0.1644, 0.9998], ["C", 0.1651, 0.6657, 0.0129], ["C", 0.3335, 0.999, 0.0136], ["C", 0.1668, 0.166, 0.0135], ["C", 0.3345, 0.4998, 0.0132], ["C", 0.499, 0.829, 0.0124], ["C", 0.5005, 0.3326, 0.0138], ["C", 0.6678, 0.6663, 0.0138], ["C", 0.8329, 0.9998, 0.0136], ["C", 0.6641, 0.1645, 0.014], ["C", 0.8329, 0.4963, 0.0137], ["C", 0.0, 0.833, 0.0136], ["C", 0.0013, 0.3324, 0.012], ["Si", 0.1663, 0.6662, 0.0536], ["Si", 0.3333, 0.9999, 0.0542], ["Si", 0.1664, 0.1666, 0.0541], ["Si", 0.3333, 0.5, 0.0538], ["Si", 0.4997, 0.832, 0.0537], ["Si", 0.5, 0.333, 0.0542], ["Si", 0.6664, 0.6666, 0.0543], ["Si", 0.8332, 0.0, 0.054], ["Si", 0.6659, 0.1662, 0.0544], ["Si", 0.8333, 0.4992, 0.0544], ["Si", 0.0003, 0.8336, 0.0543], ["Si", 0.0008, 0.3333, 0.0534], ["C", 0.1667, 0.5, 0.0676], ["C", 0.3333, 0.8333, 0.0676], ["C", 0.1667, 1.0, 0.0676], ["C", 0.3333, 0.3333, 0.0676], ["C", 0.5, 0.6667, 0.0676], ["C", 0.5, 0.1667, 0.0676], ["C", 0.6667, 0.5, 0.0676], ["C", 0.8333, 0.8333, 0.0676], ["C", 0.6667, 1.0, 0.0676], ["C", 0.8333, 0.3333, 0.0676], ["C", 0.0, 0.6667, 0.0676], ["C", 0.0, 0.1667, 0.0676], ["Si", 0.1667, 0.5, 0.1084], ["Si", 0.3333, 0.8333, 0.1084], ["Si", 0.1667, 1.0, 0.1084], ["Si", 0.3333, 0.3333, 0.1084], ["Si", 0.5, 0.6667, 0.1084], ["Si", 0.5, 0.1667, 0.1084], ["Si", 0.6667, 0.5, 0.1084], ["Si", 0.8333, 0.8333, 0.1084], ["Si", 0.6667, 1.0, 0.1084], ["Si", 0.8333, 0.3333, 0.1084], ["Si", 0.0, 0.6667, 0.1084], ["Si", 0.0, 0.1667, 0.1084], ["C", 0.1667, 0.6667, 0.122], ["C", 0.3333, 0.0, 0.122], ["C", 0.1667, 0.1667, 0.122], ["C", 0.3333, 0.5, 0.122], ["C", 0.5, 0.8333, 0.122], ["C", 0.5, 0.3333, 0.122], ["C", 0.6667, 0.6667, 0.122], ["C", 0.8333, 0.0, 0.122], ["C", 0.6667, 0.1667, 0.122], ["C", 0.8333, 0.5, 0.122], ["C", 0.0, 0.8333, 0.122], ["C", 0.0, 0.3333, 0.122], ["Si", 0.1667, 0.6667, 0.1626], ["Si", 0.3333, 0.0, 0.1626], ["Si", 0.1667, 0.1667, 0.1626], ["Si", 0.3333, 0.5, 0.1626], ["Si", 0.5, 0.8333, 0.1626], ["Si", 0.5, 0.3333, 0.1626], ["Si", 0.6667, 0.6667, 0.1626], ["Si", 0.8333, 0.0, 0.1626], ["Si", 0.6667, 0.1667, 0.1626], ["Si", 0.8333, 0.5, 0.1626], ["Si", 0.0, 0.8333, 0.1626], ["Si", 0.0, 0.3333, 0.1626], ["C", 1.0, 0.5, 0.1761], ["C", 0.1667, 0.8333, 0.1761], ["C", 0.0, 0.0, 0.1761], ["C", 0.1667, 0.3333, 0.1761], ["C", 0.3333, 0.6667, 0.1761], ["C", 0.3333, 0.1667, 0.1761], ["C", 0.5, 0.5, 0.1761], ["C", 0.6667, 0.8333, 0.1761], ["C", 0.5, 1.0, 0.1761], ["C", 0.6667, 0.3333, 0.1761], ["C", 0.8333, 0.6667, 0.1761], ["C", 0.8333, 0.1667, 0.1761], ["Si", 1.0, 0.5, 0.2168], ["Si", 0.1667, 0.8333, 0.2168], ["Si", 0.0, 0.0, 0.2168], ["Si", 0.1667, 0.3333, 0.2168], ["Si", 0.3333, 0.6667, 0.2168], ["Si", 0.3333, 0.1667, 0.2168], ["Si", 0.5, 0.5, 0.2168], ["Si", 0.6667, 0.8333, 0.2168], ["Si", 0.5, 1.0, 0.2168], ["Si", 0.6667, 0.3333, 0.2168], ["Si", 0.8333, 0.6667, 0.2168], ["Si", 0.8333, 0.1667, 0.2168], ["C", 0.1667, 0.6667, 0.2304], ["C", 0.3333, 0.0, 0.2304], ["C", 0.1667, 0.1667, 0.2304], ["C", 0.3333, 0.5, 0.2304], ["C", 0.5, 0.8333, 0.2304], ["C", 0.5, 0.3333, 0.2304], ["C", 0.6667, 0.6667, 0.2304], ["C", 0.8333, 0.0, 0.2304], ["C", 0.6667, 0.1667, 0.2304], ["C", 0.8333, 0.5, 0.2304], ["C", 0.0, 0.8333, 0.2304], ["C", 0.0, 0.3333, 0.2304], ["H", 0.1667, 0.6667, 0.2535], ["H", 0.3333, 0.0, 0.2535], ["H", 0.1667, 0.1667, 0.2535], ["H", 0.3333, 0.5, 0.2535], ["H", 0.5, 0.8333, 0.2535], ["H", 0.5, 0.3333, 0.2535], ["H", 0.6667, 0.6667, 0.2535], ["H", 0.8333, 0.0, 0.2535], ["H", 0.6667, 0.1667, 0.2535], ["H", 0.8333, 0.5, 0.2535], ["H", 0.0, 0.8333, 0.2535], ["H", 0.0, 0.3333, 0.2535], ["O", 0.452, 0.1005, 0.9212], ["O", 0.6638, 0.5087, 0.6668], ["O", 0.1076, 0.6304, 0.72], ["Ga", 0.1244, 0.0365, 0.7405], ["Ba", 0.7273, 0.282, 0.8687], ["Ga", 0.2518, 0.6066, 0.9265], ["O", 0.6352, 0.6986, 0.7322], ["O", 0.4277, 0.6628, 0.7857], ["Ga", 0.8734, 0.084, 0.8393], ["O", 0.9925, 0.518, 0.6259], ["O", 0.7925, 0.4945, 0.9094], ["O", 0.0145, 0.6815, 0.6697], ["Ba", 0.2234, 0.7612, 0.773], ["Ba", 0.9895, 0.1994, 0.9244], ["O", 0.4433, 0.1586, 0.8627], ["O", 0.3168, 0.6576, 0.9638], ["O", 0.495, 0.9957, 0.6254], ["Ga", 0.3622, 0.1279, 0.8263], ["Ga", 0.9909, 0.9234, 0.8822], ["O", 0.3363, 0.1734, 0.9652], ["O", 0.4438, 0.301, 0.808], ["O", 0.3046, 0.795, 0.9143], ["O", 0.7649, 0.4789, 0.8292], ["O", 0.8915, 0.0149, 0.874], ["Ga", 0.6642, 0.6754, 0.6523], ["O", 0.4988, 0.6672, 0.6699], ["O", 0.9892, 0.4995, 0.9633], ["Ba", 0.2322, 0.833, 0.864], ["Ba", 0.2331, 0.3722, 0.7926], ["Ga", 0.4974, 0.3324, 0.6532], ["O", 0.4986, 0.5116, 0.6249], ["O", 0.0018, 0.986, 0.6255], ["O", 0.8185, 0.3755, 0.7398], ["Ga", 0.835, 0.5007, 0.9469], ["O", 0.1878, 0.3347, 0.9636], ["O", 0.8072, 0.16, 0.9653], ["Ga", 0.4763, 0.813, 0.6852], ["Ga", 0.8191, 0.4836, 0.6509], ["Ga", 0.9582, 0.5795, 0.82], ["O", 0.8343, 0.6321, 0.722], ["O", 0.6762, 0.3319, 0.9642], ["O", 0.9932, 0.9962, 0.9648], ["Ga", 0.0525, 0.9442, 0.8072], ["Ga", 0.3358, 0.5065, 0.6489], ["Ba", 0.6001, 0.1677, 0.7158], ["O", 0.6427, 0.9851, 0.6799], ["O", 0.6878, 0.2364, 0.7902], ["O", 0.3484, 0.1699, 0.6253], ["O", 0.8357, 0.6581, 0.9662], ["Ga", 0.9947, 0.8362, 0.649], ["O", 0.3515, 0.3638, 0.6718], ["O", 0.2962, 0.468, 0.7324], ["O", 0.016, 0.5011, 0.7901], ["Ga", 0.3502, 0.1502, 0.8964], ["Ga", 0.8515, 0.0189, 0.7701], ["O", 0.315, 0.833, 0.6731], ["O", 0.4104, 0.7674, 0.7233], ["Ga", 0.7801, 0.6345, 0.8894], ["O", 0.8832, 0.9636, 0.8079], ["O", 0.6041, 0.5802, 0.873], ["O", 0.8387, 0.8057, 0.9125], ["O", 0.6663, 0.8351, 0.6256], ["Ga", 0.1615, 0.6566, 0.6481], ["Ga", 0.6351, 0.3768, 0.7998], ["O", 0.1847, 0.3517, 0.6258], ["Ga", 0.3557, 0.3401, 0.9487], ["Ga", 0.2412, 0.5737, 0.7121], ["Ga", 0.345, 0.3475, 0.7121], ["Ga", 0.6609, 0.0013, 0.6412], ["O", 0.1637, 0.9976, 0.9004], ["O", 0.2962, 0.4595, 0.8532], ["O", 0.1998, 0.5307, 0.6733], ["O", 0.9128, 0.9458, 0.7392], ["O", 0.1519, 0.0766, 0.7786], ["Ga", 0.6521, 0.529, 0.7404], ["Ga", 0.1585, 0.8189, 0.6976], ["O", 0.4104, 0.6029, 0.9117], ["Ga", 0.6436, 0.1591, 0.9442], ["O", 0.1724, 0.1808, 0.7157], ["O", 0.4706, 0.1675, 0.6723], ["O", 0.175, 0.8352, 0.6248], ["Ga", 0.3249, 0.9325, 0.9411], ["O", 0.3123, 0.6535, 0.6248], ["O", 0.1559, 0.9636, 0.672], ["O", 0.6671, 0.3491, 0.6255], ["O", 0.0817, 0.5813, 0.848], ["O", 0.6478, 0.9509, 0.7692], ["O", 0.6844, 0.8285, 0.964], ["O", 0.0247, 0.7625, 0.8039], ["O", 0.8366, 0.6779, 0.6257], ["Ga", 0.412, 0.4844, 0.8845], ["O", 0.5078, 0.4958, 0.965], ["O", 0.109, 0.4601, 0.9031], ["O", 0.9502, 0.2128, 0.7718], ["O", 0.7277, 0.1447, 0.9117], ["O", 0.9749, 0.2798, 0.844], ["Ba", 0.0421, 0.1725, 0.6673], ["O", 0.4061, 0.9911, 0.8085], ["Ga", 0.8479, 0.8253, 0.9511], ["Ga", 0.1192, 0.4432, 0.8629], ["Ba", 0.6512, 0.6822, 0.821], ["Ga", 0.5951, 0.039, 0.8016], ["O", 0.5084, 0.3583, 0.727], ["Ga", 0.333, 0.0147, 0.6506], ["Ga", 0.9095, 0.5111, 0.7117], ["O", 0.1697, 0.0326, 0.8379], ["O", 0.1702, 0.8468, 0.9646], ["O", 0.4995, 0.9957, 0.9651], ["O", 0.9265, 0.7491, 0.8637], ["O", 0.8332, 0.8226, 0.6743], ["O", 0.8247, 0.1529, 0.6261], ["Ba", 0.6052, 0.8609, 0.9107], ["Ga", 0.5219, 0.7496, 0.7536], ["O", 0.6728, 0.5357, 0.7786], ["Ga", 0.8789, 0.3364, 0.7732], ["Ga", 0.8147, 0.7922, 0.7135], ["O", 0.1894, 0.9118, 0.7316], ["O", 0.8376, 0.3856, 0.6814], ["O", 0.3521, 0.3177, 0.9086], ["O", 0.6788, 0.0225, 0.8344]]}, "definitions": "The barrier for holes is the channel's valence edge less the insulator's, and that for electrons is the insulator's conduction edge less the channel's. By our own rule, the glass's valence edge passes over one filled level for every 20 anions, which in oxides usually puts it 0.2 to 0.7 eV under the highest, and with nitrogen can put it further. Its conduction edge passes over up to as many empty levels that are spread over fewer than ten atoms.", "run_times": ["r²SCAN and HSE06 on the channel's crystal (8 atoms): 8 s on 16 vCPUs (Intel Xeon).", "melt, quench and vibrations of the glass with PET-MAD, 6 runs (120 atoms): 3,152 to 3,788 s each on 4 vCPUs (AMD EPYC).", "r²SCAN relaxation of the glass in the DFT code, 6 runs (120 atoms): 149 to 359 s each on 16 vCPUs (AMD EPYC, Intel Xeon).", "levels of the glass in the DFT code, once with HSE06 and twice with dielectric-dependent PBE0, 6 runs (120 atoms): 638 to 906 s each on 16 vCPUs (AMD EPYC, Intel Xeon).", "melt and quench of the insulator on the channel with PET-MAD, 10 runs (288 atoms): 1,156 to 4,419 s each on 16 vCPUs (AMD EPYC).", "r²SCAN relaxation of the stack in the DFT code, 10 runs (384 atoms): 206 to 822 s each on 16 vCPUs (Intel Xeon)."]}